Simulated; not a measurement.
{"formula": "CsGdS2", "space_group": "R-3m", "property": "surface energy and band edges", "of": {"face": "(1 0 -1 4)", "termination": "S, with CsGd at 0.27 Å beneath it as cut"}, "method": {"name": "r²SCAN+rVV10 on a slab, with HSE06 for the band edges that are marked so", "program": "dft", "known_error": "Magnets with a gap are untested, and on ten faces of other crystals ionisation energies were on average 0.8 eV too low in r²SCAN and 0.4 eV off in HSE06, and up to 1.7 and 1.1 too low."}, "notes": ["The slab was started in the crystal's magnetic order, and no other was tried at the face.", "The band edges are the crystal's own, and leave out the face's states in the gap.", "The moments are sizes, for each element's outermost atoms, however deep those lie. Each is within a sphere whose radius is about 0.4 of its atom's shortest bond, so a change in that bond at the face changes the value by that alone.", "The cut breaks 5.2 Cs–S (3.47 Å) and 5.2 Gd–S (2.79 Å) bonds per nm², for the two new faces together.", "The slab's atoms weren't shaken in DFT, so any distortion that orders the orbitals at the face may have been missed. In our tests with a U on six faces whose ions have a choice of orbitals, shaking lowered two surface energies, by 12 and 23%.", "The slab is bare and stoichiometric. A learned potential (PET-OMat, with Tb for Gd) chose its cut and starting positions, from which r²SCAN+rVV10 relaxed it, with its middle held. A reconstruction may have been missed.", "The remaining notes are on the crystal's structure and ground state.", "The gap in r²SCAN+rVV10 is typically 20 to 30% too narrow, by our tests.", "r²SCAN+rVV10 can choose the wrong magnetic order, or give one to a crystal that really has none."], "structure": {"cell": {"a": 4.106, "c": 24.085}, "sites": [["Cs", "3a", 0, 0, 0], ["Gd", "3b", 0, 0, 0.5], ["S", "6c", 0, 0, 0.2281]], "relaxed_in": "r²SCAN+rVV10", "starting_structure": "a measured one from the Crystallography Open Database", "slab": {"atoms": 48, "thickness_A": 18.4, "surface_cell": {"a": 8.21, "b": 10.19, "gamma": 66.2}}}, "values": {"surface_energy_J_per_m2": 0.47, "ionisation_energy_eV": 4.64, "electron_affinity_eV": 2.19, "ionisation_energy_hse06_eV": 4.97, "electron_affinity_hse06_eV": 1.93, "gap_at_face_eV": 2.34, "filled_surface_states_above_valence_top_eV": 0.11, "tensile_surface_stress_averaged_over_directions_N_per_m": 0.5, "outer_atoms_move_out_from_slab_middle_A": {"S": -0.06}, "moment_within_spheres_of_topmost_atoms_μB": {"Gd": 6.96}, "their_moment_within_spheres_in_the_crystal_μB": {"Gd": 6.97}}, "ground_state": {"method": "r²SCAN+rVV10", "program": "dft", "energy_above_hull_meV_per_atom": 0, "magnetic_order": "antiferromagnetic"}, "run_times": {"this_property": ["The learned potential PET-OMat, first guess at the structure, which DFT may not use (8 atoms): 9 s on 4 vCPUs (AMD EPYC).", "The learned potential PET-OMat, screening and relaxations of candidate slabs, 3 runs (at most 96 atoms): from 27 s (1 face) to 3.8 min (13 faces) on 16 vCPUs, summing to 5.0 min.", "r²SCAN+rVV10 relaxation in a fixed cell, 6 runs (spin-polarised, cell with vacuum): from 23 s (32 atoms, 4 k-points, 5 steps) to 73 s (32 atoms, 4 k-points, 9 steps) on 16 vCPUs (AMD EPYC), summing to 4.4 min.", "r²SCAN+rVV10 single point, 11 runs (spin-polarised): from 11 s (16 atoms, 3×3×3 k-mesh) to 73 s (48 atoms, 9 k-points, cell with vacuum) on 16 vCPUs, summing to 5.6 min.", "r²SCAN+rVV10 single point (8 atoms, 48 k-points, spin-polarised): 23 s on 4 vCPUs (Intel Xeon).", "r²SCAN+rVV10 single point with band energies, 3 runs (48 atoms, spin-polarised, cell with vacuum): from 91 s (6 k-points, bands at 17 k-points) to 2.0 min (9 k-points, bands at 20 k-points) on 16 vCPUs (AMD EPYC), summing to 5.5 min.", "r²SCAN+rVV10 single point with band energies (8 atoms, 36 k-points, bands at 1 k-point, spin-polarised): 10 s on 4 vCPUs (AMD EPYC).", "HSE06 single point with band energies (8 atoms, 36 k-points, bands at 1 k-point, spin-polarised): 25 s on 16 vCPUs (AMD EPYC).", "HSE06 single point, 3 runs (32 atoms, 4 k-points, spin-polarised, cell with vacuum): 1.7 to 2.7 min each on 16 vCPUs, summing to 6.8 min.", "Together these used 7.4 vCPU-hours.", "These runs were for 3 cuts of its faces together."]}}